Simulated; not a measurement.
{"formula": "BaBiO3", "space_group": "C2/m", "property": "dielectric response", "method": {"name": "r²SCAN perturbation theory, at 0 K", "program": "dft", "known_error": "In our tests of r²SCAN on salts of Pb or Bi, without spin–orbit coupling, the static permittivity was typically 17% from the measured one and up to 68% (12 crystals), and no electronic permittivity under 10 was compared with a measurement."}, "notes": ["The indices and the reflectance, at normal incidence, hold well below the gap and above the vibrations, and the polarisability is by Clausius and Mossotti's relation. A single permittivity is a mean over directions, and the single index and the reflectance follow from the mean electronic permittivity. The principal indices are listed lowest first, and the birefringence is their spread.", "Tensors have x along a and y in the plane of a and b, and a Born tensor is that of the atom at its site's listed position, with a row for each direction of the field. An element's sites are numbered in the structure's order.", "The listed frequencies are harmonic, at Γ and transverse, with each degenerate set given once. Stability away from Γ wasn't calculated."], "caution": "Some of these results are doubtful; see the notes after them.", "structure": {"cell": {"a": 10.641, "b": 6.15, "c": 6.207, "beta": 125.33}, "sites": [["Ba", "4i", 0.2489, 0, 0.7425], ["Bi", "2a", 0, 0, 0], ["Bi", "2d", 0, 0.5, 0.5], ["O", "4i", 0.2606, 0, 0.1886], ["O", "8j", 0.0396, 0.2577, 0.3011]], "relaxed_in": "r²SCAN", "starting_structure": "a calculated one from the Open Quantum Materials Database"}, "values": {"static_permittivity": 34.7, "electronic_permittivity": 8.41, "ionic_permittivity": 26.2, "refractive_index": 2.9, "principal_refractive_indices": [2.851, 2.877, 2.973], "birefringence": 0.123, "reflectance_below_the_gap": 0.237, "electronic_polarisability_Å3_per_formula_unit": 14.1, "static_permittivity_tensor": [[32.0, 0, 1.4], [0, 40.2, 0], [1.4, 0, 31.8]], "electronic_permittivity_tensor": [[8.18, 0, -0.19], [0, 8.28, 0], [-0.19, 0, 8.78]], "born_charges_e": [{"site": "Ba", "mean": 2.72, "tensor": [[2.67, 0, -0.06], [0, 2.68, 0], [-0.17, 0, 2.8]]}, {"site": "Bi1", "mean": 4.97, "tensor": [[4.93, 0, -0.36], [0, 4.8, 0], [0.32, 0, 5.17]]}, {"site": "Bi2", "mean": 6.09, "tensor": [[6.13, 0, 0.9], [0, 6.18, 0], [-0.94, 0, 5.98]]}, {"site": "O1", "mean": -2.77, "tensor": [[-3.2, 0, -1.3], [0, -1.8, 0], [-1.28, 0, -3.33]]}, {"site": "O2", "mean": -2.74, "tensor": [[-2.5, 0.94, 0.54], [0.87, -3.18, -0.95], [0.88, -0.89, -2.53]]}], "infrared_active_frequencies_cm-1": [87, 101, 113, 138, 140, 147, 173, 190, 223, 229, 230, 255, 417, 420, 437], "permittivity_that_each_adds": [4.77, 1.43, 0.31, 3.9, 2.77, 3.68, 0.11, 0.23, 1.72, 1.79, 1.45, 1.15, 1.06, 1.04, 0.86], "other_optical_frequencies_cm-1": [52, 64, 98, 101, 107, 185, 291, 300, 319, 481, 487, 516], "highest_polar_longitudinal_frequency_cm-1": 526}, "measured": ["Measured: electronic permittivity 5.7.", "Measured: highest zone-centre phonon 570 cm⁻¹ (monoclinic distorted perovskite, Raman scattering).", "Measured: highest zone-centre phonon 565 cm⁻¹ (breathing-distorted perovskite, Raman scattering).", "Measured: static permittivity 30.4."], "ground_state": {"method": "r²SCAN", "program": "dft", "energy_above_hull_meV_per_atom": 0, "magnetic_order": "none"}, "notes_on_the_results": {"notes": ["The k-mesh may be coarse for the vibrations. It wasn't refined further, since a small error in their forces would change the static permittivity by under 4%.", "The least direct gap is only 1.27 eV in r²SCAN, whose gaps are usually too narrow, and spin–orbit coupling is left out, so the electronic permittivity and the figures that follow from it may be far off.", "Of the 26.2 that the ions add to the mean permittivity, 4.77 comes from the vibration at 87 cm⁻¹ (kinetic energy 59% Ba, 22% O and 19% Bi), 3.90 from that at 138 cm⁻¹ (72% Bi and 28% O) and 3.68 from that at 147 cm⁻¹ (72% Bi and 26% O). The polar vibrations' mean frequency, weighted by what each adds and taken over inverse squares, is 135 cm⁻¹.", "The lowest optical vibration's kinetic energy is 75% O and 25% Ba, and the highest one's 100% O.", "The structure's symmetry forbids piezoelectricity.", "The remaining notes are on the crystal's structure and ground state.", "The crystal's relaxation began in space group P-1 with 10 atoms in the primitive cell, and ended within 0.03 Å of the higher symmetry of space group C2/m.", "In r²SCAN, a gap as narrow as this crystal's is often half the real one, or less."]}, "run_times": {"this_property": ["r²SCAN DFPT Γ-point phonons, permittivity and Born charges with their ground state (10 atoms, 5×5×5 k-mesh, 7×7×7 k-mesh for the density and further k-points of its own for the field's response): 2.5 min on 16 vCPUs (Intel Xeon)."]}}